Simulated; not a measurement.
{"formula": "Cu3Sb2", "space_group": "Ibam", "property": "electric field gradients and quadrupole couplings", "method": {"name": "r²SCAN", "program": "dft", "known_error": "In our tests on 74 crystals, 83 quadrupole couplings of various elements lay typically 10% from the measured ones, and within 25% four times in five, though small ones can be far off."}, "notes": ["The gradients are for atoms at rest. Vzz is the tensor's principal value of largest size. A coupling is the size of eQVzz/h, for the isotope's tabulated quadrupole moment Q (Stone, IAEA, INDC(NDS)-0833, 2021). A site's number counts its element's sites in the structure's order.", "Spin–orbit coupling is left out, which can move the gradients at and beside Sb. In our tests it moved some heavy elements' by next to nothing, and Bi's in Bi₂Se₃ by over half."], "caution": "Some of these results are doubtful; see the notes after them.", "structure": {"cell": {"a": 6.044, "b": 10.833, "c": 5.465}, "sites": [["Cu", "4a", 0, 0, 0.25], ["Cu", "8j", 0.2142, 0.3826, 0], ["Sb", "8j", 0.2165, 0.6394, 0]], "relaxed_in": "r²SCAN", "starting_structure": "a calculated one from the Alexandria database"}, "values": {"sites": {"Cu1": {"Vzz_1e21_V_per_m2": 1.05, "asymmetry": 0.63, "Vzz_axis": "along b", "isotope": "63Cu", "quadrupole_coupling_size_MHz": 5.56, "highest_NQR_line_MHz": 2.96}, "Cu2": {"Vzz_1e21_V_per_m2": -1.62, "asymmetry": 0.32, "Vzz_axis": "at 33° to its shortest bond (to Cu)", "isotope": "63Cu", "quadrupole_coupling_size_MHz": 8.61, "highest_NQR_line_MHz": 4.38}, "Sb": {"Vzz_1e21_V_per_m2": 3.05, "asymmetry": 0.62, "isotope": "121Sb", "quadrupole_coupling_size_MHz": 40.1, "highest_NQR_line_MHz": 11.3}}}, "ground_state": {"method": "r²SCAN", "program": "dft", "energy_above_hull_meV_per_atom": 87, "magnetic_order": "none"}, "notes_on_the_results": {"notes": ["By Löwdin's projections, Cu1's d orbitals hold 9.75 electrons, and dxy + dx²−y² − (dxz + dyz)/2 − dz² is 0.00, with z along the axis of Vzz; Cu2's d orbitals hold 9.74 electrons, and dxy + dx²−y² − (dxz + dyz)/2 − dz² is −0.01, with z along the axis of Vzz. These counts move charge from anions to cations, so they compare only between sites with like neighbours, and to about 0.03 electron. A positive imbalance makes Vzz more positive, but uneven p orbitals, which aren't counted, often outweigh it.", "At Sb, a coarser mesh of k-points may change the gradient by up to a quarter, or by 0.04 × 10²¹ V/m² where it is small.", "The remaining notes are on the crystal's structure and ground state.", "The crystal's relaxation began in space group C2/c with 10 atoms in the primitive cell, and ended within 0.03 Å of the higher symmetry of space group Ibam."]}, "run_times": {"this_property": ["r²SCAN single point with electric field gradients, 2 runs (10 atoms): 56 s (1,188 k-points) and 65 s (2,400 k-points) on 16 vCPUs (Intel Xeon).", "r²SCAN single point (10 atoms, 480 k-points): 36 s on 16 vCPUs (Intel Xeon).", "Together these used 42 vCPU-minutes."]}}